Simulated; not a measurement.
{"formula": "Dy3CuSnS7", "space_group": "P6_3", "property": "band gap", "method": {"name": "HSE06, without phonons or spin–orbit coupling, but for the values that name the coupling", "program": "our DFT code", "known_error": "In our tests on 80 compounds of Cu or Ag, HSE06 missed the measured gap by 0.35 eV on average, and was usually too narrow."}, "notes": ["HSE06's band edges were sought on its k-mesh, at points where the ground state's bands lie at or near their edges, and where its own levels pointed to a narrower gap. So a place that symmetry doesn't fix is usually taken from those bands, and is only rough.", "Real 4f levels can lie within the gap, and absorb light below it.", "Coordinates of k are in the reciprocal axes of the conventional cell.", "The remaining notes are on the crystal's structure and ground state.", "Dy is calculated as trivalent, with its 4f electrons held in the core, so their moment and levels are left out. Its PAW file is pslibrary's, regenerated with an added f projector that was set by agreement with VASP.", "The ground state's values with spin–orbit coupling are our DFT code's without it, plus the changes that VASP finds in r²SCAN, since our DFT code can't add it with our PAW files that hold 4f electrons in the core."], "structure": {"cell": {"a": 9.712, "c": 6.245}, "sites": [["Dy", "6c", 0.1532, 0.3602, 0], ["Cu", "2a", 0, 0, 0.1158], ["Sn", "2b", "1/3", "2/3", 0.4348], ["S", "2b", "1/3", "2/3", 0.8162], ["S", "6c", 0.0825, 0.5607, 0.2544], ["S", "6c", 0.1165, 0.2613, 0.5823]], "relaxed_in": "r²SCAN", "starting_structure": "a calculated one from the Materials Project"}, "values": {"band_gap_eV": 2.53, "gap_type": "direct", "valence_top_at": "near k = (0, 0, 0.35)", "conduction_bottom_at": "near k = (0, 0, 0.35)", "least_direct_gap_eV": 2.53, "band_gap_with_spin_orbit_eV": 2.51, "least_direct_gap_with_spin_orbit_eV": 2.51}, "ground_state": {"method": "r²SCAN", "program": "our DFT code", "energy_above_hull_meV_per_atom": 11, "band_gap_eV": 1.83, "band_gap_with_spin_orbit_eV": 1.82, "magnetic_order_without_4f_moments": "none"}, "notes_on_the_results": {"notes": ["The gap with spin–orbit coupling is HSE06's, less the 0.02 eV that the coupling takes from the gap in VASP's r²SCAN on this structure. That is only an estimate. The least direct gap with it is estimated in the same way. The coupling can't be added in our DFT code, since our PAW files with 4f electrons in the core are only scalar-relativistic."]}, "run_times": {"this_property": ["Our DFT code, HSE06 single point with band energies (24 atoms, 36 k-points, bands at 3 k-points): 6.1 min on 16 vCPUs (AMD EPYC)."]}}